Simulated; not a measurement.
{"material": "amorphous SiO₂/largely crystalline HfO₂ with an oxide layer of 75% Ca and 25% P", "family": "dipole layers between amorphous silica and largely crystalline hafnia", "design": {"dopant": "P", "codopant": "Ca", "share": 75}, "added_cations_1e14_per_cm2": {"Ca": 5.44, "P": 1.81}, "method": "Learned potentials made this structure. NEP89 quenched the two films, and PET-MAD relaxed them, and then, with every mass set to 25 u, melted the middle of the stack at 5000 K, held it at 3200 K for 4.5 ps, cooled it to 1400 K in 9 ps and then to 100 K, and relaxed it. r²SCAN at 500 eV (PAW, Γ point, dipole correction) then relaxed it for up to 12 steps, towards 0.12 eV/Å. Atoms tagged 0 stayed where the potentials put them, and those tagged 2 moved as one body. The undoped stacks' and crystalline oxides' values were calculated beforehand in the DFT code, with the same PAW files. A threshold shift is the vacuum step of a blank, which is the same stack with a layer of HfO₂, less this stack's. In trials with P alone, no chain of bonds joined the silica to the hafnia in 3 of 16 cells. The shift of such a cell is that of two separate faces with the oxide between them, and not of a bonded gate stack.", "check_against_measurements": "This method missed its check: for six elements, differences between mean shifts were 0.32 V off, where 0.25 was allowed and predicting no change gives 0.44. That supports a large change's direction, and not its size. The other quantities are unchecked. No measured shift was compared for Ca. No measured shift was compared for P.", "limits": "There is no silicon channel, gate metal or fixed charge, and the layer was put at the interface by hand. The potentials have no explicit long-range electrostatics. PET-MAD's energies favour large dipoles more than r²SCAN's do, so it probably exaggerates differences between layers. The slab's free faces can set its gap. The melt's height is fixed by an assumed volume for each oxide, which the added thickness mostly repeats.", "note": "This is one small glass. Its step scatters from glass to glass by 0.6 to 1.2 V, depending on the layer, so only the mean of many is a prediction. A state's shares are as the DFT code divides it among the atoms, and another division would give other shares.", "zero_of_the_shifts": "The blank only adds HfO₂ to HfO₂, which should shift nothing, yet its vacuum step lies 0.26 ± 0.05 V from that of the stack with no layer, for an unknown cause. So the zero of these shifts is unsure by about that much, and those from the blank were mostly more negative than the measured ones.", "threshold_shift_of_all_cells_V": {"mean": -0.69, "standard_error": 0.088, "cells": 128, "mean_from_the_stack_with_no_layer": -0.425}, "r2SCAN": {"vacuum_step_hafnia_less_silica_eV": -0.217, "slab_gap_eV": 4.239, "highest_filled_state_shares": {"Si": 0.02, "O": 0.95, "Hf": 0.02, "Ca": 0.02, "P": 0.0}, "lowest_empty_state_shares": {"Si": 0.18, "O": 0.67, "Hf": 0.04, "Ca": 0.09, "P": 0.01}, "threshold_shift_V": -1.179, "largest_force_left_eV_per_angstrom": 1.229, "dopants": {"Ca": {"effective_coordination_number": 4.56, "oxygen_bond_angstrom": 2.336, "share_of_its_oxygens_on_Si": 0.43, "share_of_its_oxygens_on_Hf": 0.57}, "P": {"effective_coordination_number": 3.9, "oxygen_bond_angstrom": 1.538, "share_of_its_oxygens_on_Si": 0.5, "share_of_its_oxygens_on_Hf": 0.25}}, "Si_O_Si_bridges": 43, "oxygens_on_one_Si": 11, "O_O_bonds": 0}, "structure_from_the_learned_potentials": {"cell_angstrom": [10.5, 10.5, 29.0], "elements": "Si O O Si O O O O O O O O O O Si O O O O Si O Si O Si O O O Si O O Si O Si Si O O O O O Si O O Si Si Si Si Si O O O O O O Si Si O O O Si Si Si Si O O O O O O Si Si O O O O Hf O O Hf Hf O O Hf O O O O O Hf Hf O O Hf Hf O O Hf O O O O O Hf O O O Hf Hf Hf O O Hf O O O Hf O O O O O O O O Hf O Hf Hf Hf Hf O O O O O O O O Hf Hf Hf Hf O O O O Ca O O O O O Ca Ca O O O Ca O Ca P O Ca P", "tags": "1001111100110100100000001010110110011001000101000001100100111100111110012212212222211111122211212111212122211212122211221122112121112212122211111111111111111111111", "positions_angstrom": [[5.594, 5.33, 9.988], [6.033, 1.217, 6.405], [3.886, 8.082, 8.721], [3.221, 5.682, 11.708], [1.826, 0.193, 11.396], [9.306, 4.522, 14.808], [10.446, 0.227, 9.644], [6.805, 4.426, 10.599], [4.447, 2.524, 8.131], [1.002, 2.716, 5.368], [0.921, 2.834, 11.379], [8.472, 0.248, 13.066], [8.086, 0.843, 8.09], [1.487, 8.381, 9.86], [3.244, 1.565, 8.661], [6.092, 9.52, 7.937], [0.627, 7.168, 16.047], [9.304, 9.105, 8.139], [6.905, 5.936, 6.133], [1.547, 9.244, 5.972], [5.449, 5.414, 8.384], [9.769, 4.477, 8.6], [0.288, 3.91, 7.5], [2.596, 6.413, 6.095], [7.16, 2.399, 14.209], [10.462, 9.365, 5.692], [8.141, 9.909, 10.503], [6.982, 0.121, 7.107], [1.672, 5.296, 11.861], [4.166, 4.842, 10.673], [2.14, 1.703, 5.983], [9.397, 4.597, 11.732], [4.953, 7.855, 11.357], [4.805, 9.402, 8.908], [7.857, 9.764, 6.039], [8.878, 3.395, 9.425], [3.43, 7.247, 11.356], [8.753, 5.523, 7.91], [1.642, 5.239, 5.497], [2.228, 1.785, 11.547], [5.622, 3.816, 6.232], [9.032, 7.354, 6.076], [8.516, 5.862, 6.346], [8.701, 9.479, 12.029], [4.952, 2.414, 6.581], [0.811, 9.699, 10.613], [9.152, 8.893, 6.504], [4.192, 6.049, 6.075], [2.104, 0.169, 5.431], [2.278, 7.878, 5.39], [9.487, 4.816, 5.485], [3.01, 2.063, 10.143], [4.501, 6.71, 15.295], [5.515, 5.344, 6.748], [2.284, 7.912, 8.472], [8.006, 2.382, 11.73], [2.138, 6.531, 7.65], [2.01, 1.713, 7.619], [8.946, 10.339, 9.132], [1.001, 8.764, 16.246], [0.495, 4.375, 11.191], [8.232, 3.704, 10.876], [3.814, 0.082, 8.499], [1.738, 9.137, 7.575], [0.329, 5.029, 9.714], [10.284, 9.132, 11.739], [5.92, 6.8, 10.603], [3.123, 2.075, 12.823], [8.319, 1.852, 13.26], [0.465, 4.179, 5.91], [3.65, 2.209, 5.633], [5.11, 9.265, 10.561], [7.224, 10.129, 23.566], [1.976, 3.118, 23.583], [7.556, 8.289, 19.456], [1.977, 10.122, 23.571], [4.42, 6.615, 23.632], [2.266, 8.336, 19.554], [5.849, 3.118, 22.092], [9.664, 3.122, 23.629], [7.224, 3.125, 23.559], [0.604, 10.123, 22.099], [9.666, 6.625, 23.623], [3.557, 1.18, 17.733], [8.086, 8.246, 12.822], [8.857, 1.31, 17.99], [0.842, 3.167, 19.914], [4.81, 2.987, 17.952], [7.412, 4.753, 19.448], [1.976, 6.625, 23.582], [4.42, 3.113, 23.627], [0.606, 3.124, 22.108], [2.082, 4.992, 19.403], [8.621, 3.102, 19.752], [9.989, 4.873, 21.814], [4.816, 10.093, 18.378], [2.013, 8.37, 21.62], [0.838, 10.124, 20.009], [6.068, 10.103, 19.965], [3.388, 10.157, 19.807], [7.261, 8.372, 21.614], [9.565, 6.367, 17.432], [9.987, 8.374, 21.808], [1.169, 8.811, 17.91], [2.016, 4.875, 21.626], [8.519, 8.373, 23.196], [3.268, 1.365, 23.205], [7.452, 1.354, 19.499], [6.266, 8.482, 17.873], [7.262, 4.88, 21.61], [2.282, 1.401, 19.499], [4.419, 10.115, 23.63], [0.939, 6.689, 19.914], [9.666, 10.123, 23.622], [8.516, 1.373, 23.193], [7.259, 1.374, 21.608], [8.569, 10.068, 19.785], [3.744, 8.352, 18.027], [9.988, 1.376, 21.809], [4.733, 1.366, 21.808], [3.454, 6.595, 19.841], [6.116, 6.638, 19.924], [4.738, 4.869, 21.817], [3.268, 8.365, 23.205], [6.066, 3.075, 19.879], [4.786, 6.628, 18.336], [8.516, 4.873, 23.197], [10.063, 10.168, 18.372], [5.85, 10.119, 22.097], [8.613, 4.485, 17.64], [0.909, 1.339, 18.042], [9.005, 8.403, 17.93], [2.012, 1.378, 21.62], [4.736, 8.367, 21.814], [10.204, 9.809, 16.16], [7.226, 6.624, 23.576], [5.998, 4.862, 17.942], [0.607, 6.624, 22.105], [5.855, 6.619, 22.102], [3.271, 4.866, 23.21], [10.05, 3.044, 18.249], [4.815, 3.284, 15.992], [2.217, 9.465, 15.521], [0.66, 4.876, 17.834], [5.243, 7.686, 13.015], [8.574, 6.29, 13.609], [3.912, 5.478, 13.222], [8.295, 6.7, 15.927], [6.308, 5.549, 13.906], [3.369, 5.258, 17.739], [1.251, 3.858, 14.564], [1.845, 1.106, 15.917], [7.142, 4.334, 15.87], [8.572, 6.444, 19.297], [3.309, 3.184, 19.358], [6.074, 1.3, 17.965], [4.92, 2.927, 13.816], [10.327, 2.62, 16.139], [8.056, 8.899, 15.918], [5.045, 6.406, 13.938], [9.849, 2.342, 13.728], [2.295, 5.539, 15.815], [10.326, 3.396, 14.818]]}, "structure_after_r2SCAN": {"cell_angstrom": [10.5, 10.5, 29.0], "elements": "Si O O Si O O O O O O O O O O Si O O O O Si O Si O Si O O O Si O O Si O Si Si O O O O O Si O O Si Si Si Si Si O O O O O O Si Si O O O Si Si Si Si O O O O O O Si Si O O O O Hf O O Hf Hf O O Hf O O O O O Hf Hf O O Hf Hf O O Hf O O O O O Hf O O O Hf Hf Hf O O Hf O O O Hf O O O O O O O O Hf O Hf Hf Hf Hf O O O O O O O O Hf Hf Hf Hf O O O O Ca O O O O O Ca Ca O O O Ca O Ca P O Ca P", "tags": "1001111100110100100000001010110110011001000101000001100100111100111110012212212222211111122211212111212122211212122211221122112121112212122211111111111111111111111", "positions_angstrom": [[5.59, 5.306, 9.978], [6.033, 1.217, 6.405], [3.886, 8.082, 8.721], [3.169, 5.807, 11.586], [1.776, 0.103, 11.329], [8.795, 4.179, 14.334], [10.382, 0.211, 9.668], [6.664, 4.24, 10.518], [4.447, 2.524, 8.131], [1.002, 2.716, 5.368], [0.821, 2.713, 11.035], [8.064, 0.0, 12.898], [8.086, 0.843, 8.09], [1.42, 8.326, 9.831], [3.244, 1.565, 8.661], [6.092, 9.52, 7.937], [0.318, 7.046, 15.083], [9.304, 9.105, 8.139], [6.905, 5.936, 6.133], [1.547, 9.244, 5.972], [5.449, 5.414, 8.384], [9.769, 4.477, 8.6], [0.288, 3.91, 7.5], [2.596, 6.413, 6.095], [6.814, 2.282, 13.661], [10.462, 9.365, 5.692], [8.048, 9.759, 10.367], [6.982, 0.121, 7.107], [1.684, 5.352, 11.561], [4.17, 4.871, 10.706], [2.14, 1.703, 5.983], [9.158, 4.366, 11.57], [5.009, 7.874, 11.276], [4.805, 9.402, 8.908], [7.857, 9.764, 6.039], [8.775, 3.332, 9.182], [3.468, 7.334, 11.203], [8.753, 5.523, 7.91], [1.642, 5.239, 5.497], [2.061, 1.713, 11.438], [5.622, 3.816, 6.232], [9.032, 7.354, 6.076], [8.516, 5.862, 6.346], [8.553, 9.3, 11.867], [4.952, 2.414, 6.581], [0.733, 9.626, 10.582], [9.152, 8.893, 6.504], [4.192, 6.049, 6.075], [2.104, 0.169, 5.431], [2.278, 7.878, 5.39], [9.487, 4.816, 5.485], [3.116, 1.971, 10.202], [4.884, 6.691, 15.166], [5.515, 5.344, 6.748], [2.284, 7.912, 8.472], [7.878, 2.037, 11.243], [2.138, 6.531, 7.65], [2.01, 1.713, 7.619], [8.91, 10.327, 9.107], [0.72, 8.646, 15.326], [0.394, 4.283, 11.33], [8.109, 3.513, 10.631], [3.814, 0.082, 8.499], [1.738, 9.137, 7.575], [0.177, 5.001, 9.808], [10.179, 9.078, 11.695], [5.956, 6.785, 10.543], [2.691, 2.031, 12.887], [7.977, 1.615, 12.828], [0.465, 4.179, 5.91], [3.65, 2.209, 5.633], [5.17, 9.3, 10.528], [6.94, 10.11, 22.706], [1.692, 3.099, 22.723], [7.288, 8.326, 18.62], [1.692, 10.104, 22.711], [4.136, 6.596, 22.772], [2.02, 8.315, 18.682], [5.564, 3.099, 21.232], [9.38, 3.103, 22.769], [6.94, 3.106, 22.699], [0.319, 10.104, 21.239], [9.381, 6.606, 22.763], [3.327, 1.143, 16.898], [7.992, 8.018, 12.603], [8.647, 1.348, 17.044], [0.568, 3.134, 19.072], [4.526, 2.974, 17.199], [7.18, 4.714, 18.662], [1.692, 6.606, 22.722], [4.136, 3.094, 22.767], [0.322, 3.105, 21.248], [1.85, 4.969, 18.604], [8.389, 3.033, 18.953], [9.705, 4.854, 20.954], [4.609, 10.075, 17.534], [1.728, 8.352, 20.76], [0.588, 10.074, 19.113], [5.832, 10.087, 19.126], [3.147, 10.117, 18.96], [6.976, 8.353, 20.754], [9.376, 6.368, 16.846], [9.703, 8.355, 20.948], [0.922, 8.688, 16.992], [1.731, 4.856, 20.766], [8.234, 8.354, 22.336], [2.984, 1.346, 22.345], [7.223, 1.344, 18.636], [6.112, 8.639, 16.977], [6.978, 4.862, 20.75], [2.026, 1.32, 18.653], [4.135, 10.096, 22.77], [0.625, 6.669, 19.017], [9.381, 10.104, 22.762], [8.231, 1.354, 22.333], [6.975, 1.355, 20.748], [8.343, 10.113, 18.89], [3.54, 8.336, 17.199], [9.704, 1.357, 20.949], [4.448, 1.347, 20.948], [3.155, 6.567, 18.968], [5.822, 6.688, 19.038], [4.454, 4.85, 20.957], [2.984, 8.346, 22.345], [5.808, 3.044, 19.064], [4.53, 6.575, 17.446], [8.232, 4.854, 22.337], [9.829, 10.147, 17.457], [5.566, 10.1, 21.237], [8.428, 4.469, 16.954], [0.684, 1.286, 17.169], [8.79, 8.363, 17.178], [1.728, 1.359, 20.76], [4.452, 8.348, 20.954], [9.919, 9.682, 15.292], [6.941, 6.605, 22.716], [5.749, 4.791, 17.204], [0.322, 6.605, 21.245], [5.57, 6.6, 21.242], [2.987, 4.847, 22.35], [9.841, 3.003, 17.452], [4.506, 3.314, 15.241], [1.937, 9.3, 14.559], [0.453, 4.887, 17.04], [5.224, 7.764, 12.927], [8.886, 6.195, 13.307], [3.68, 5.705, 13.184], [8.087, 6.579, 15.349], [6.12, 5.407, 13.331], [3.129, 5.141, 16.932], [0.473, 4.208, 13.204], [1.906, 0.966, 15.024], [6.811, 4.27, 15.264], [8.285, 6.442, 18.596], [3.03, 3.125, 18.579], [5.838, 1.319, 17.129], [4.741, 3.007, 13.131], [10.786, 2.883, 15.27], [7.691, 8.769, 15.12], [5.044, 6.399, 13.72], [9.546, 2.035, 13.272], [1.833, 5.231, 15.155], [9.979, 3.316, 14.029]]}, "run_times": ["melt and quench of 2 cells with the learned potential PET-MAD, 64 runs (163 atoms): 2,156 to 5,299 s each on 4 vCPUs (AMD EPYC, Intel Xeon).", "r²SCAN relaxation, 128 runs (163 atoms): 114 to 1,486 s each on 16 vCPUs (AMD EPYC, Intel Xeon).", "HSE06 single point, 4 runs (163 atoms): 415 to 686 s each on 16 vCPUs (AMD EPYC, Intel Xeon)."]}